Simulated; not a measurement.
{"formula": "La12Cu10O31", "space_group": "C2", "property": "orbital make-up of the electronic states", "method": {"name": "r²SCAN, with Löwdin's projections of the states", "program": "our DFT code", "known_error": "In our tests on 61 crystals, our DFT code and VASP agreed within 0.05 eV on a centre and 1 point on a share nine times in ten, but another choice of orbitals often changes a share by 10 to 60% of itself, and typically moves a centre by 0.1 eV, or by 0.3 for an early metal's d and 0.7 for a metal's p."}, "notes": ["Our DFT code projects the states on free atoms' orbitals, made orthogonal by Löwdin's method, and our own script averages over energy, so counts and shares are approximate.", "A shell's centre is the mean energy of the middle 80% of its filled states, over all its element's atoms, and its marks are the means around their 10% and 90% points. Its count includes its share of the bonds, so a formally empty shell has one too.", "What a shell has below the lowest energy that is counted, as in the 2s bands of N, O and F, is left out, so its count can be short.", "Energies are from the Fermi level, and states are counted down to −12 eV. A shell may have gaps between its marks, so its centre is a mean and needn't be a level. Weight in a distant band can pull a mark far out, and the centre too.", "Densities of states are of both spins, and are converged to about 5%, except beside narrow peaks and in dips. Those at the Fermi level are averaged over about 0.1 eV, so beside a steep edge they take in its tail.", "The rest of the states lies in shells that aren't named, such as most elements' outer s, or in no orbital, as between the atoms. Most metals' empty p shells aren't projected on, so their neighbours' counts and shares take in part of that weight.", "The d shell of La is wide enough to take in part of the neighbours' states, so its weight in the filled states and at the Fermi level can be too high.", "The f shell of La is empty in the free atom, so its count is mixed in from other states, and its weight in the filled states and at the Fermi level depends much on the projection.", "The remaining notes are on the crystal's structure and ground state.", "Without a U, r²SCAN can turn an insulating oxide or halide with moments into a metal.", "r²SCAN can give a metal moments that are too large, or that the real one lacks, and can choose the wrong order."], "caution": "The crystal's structure or ground state is in some doubt; see the notes after the results.", "structure": {"cell": {"a": 6.703, "b": 11.43, "c": 19.933, "beta": 81.99}, "sites": [["La", "4c", -0.0514, 0.0043, 0.1332], ["La", "4c", -0.0514, 0.3367, 0.1333], ["La", "4c", -0.0515, 0.6707, 0.1301], ["La", "4c", 0.1513, 0.68, 0.6336], ["La", "4c", -0.138, 1, 0.4209], ["La", "4c", -0.1531, 0.3477, 0.418], ["Cu", "2a", 0, 0.1707, 0], ["Cu", "2b", -0.5, 0.1845, 0.5], ["Cu", "4c", 0.1183, 0.1701, 0.7333], ["Cu", "4c", 0.3518, 0.9158, 0.7344], ["Cu", "4c", 0.3466, 0.4311, 0.734], ["Cu", "4c", 0.25, 0.9206, 0], ["O", "2a", 0, 0.0006, 0], ["O", "2a", 0, 0.3406, 0], ["O", "2b", 0, -0.1566, 0.5], ["O", "4c", -0.1036, 0.3381, 0.263], ["O", "4c", -0.1055, 1.0037, 0.2626], ["O", "4c", 0.2749, 0.544, 0.5454], ["O", "4c", 0.0223, 0.1679, 0.3378], ["O", "4c", 0.2369, 0.5088, 0.8133], ["O", "4c", 0.3475, 0.1691, 0.5779], ["O", "4c", 0.2362, 0.832, 0.8116], ["O", "4c", 0.1396, 0.8366, 0.0781], ["O", "4c", 0.1398, 0.5043, 0.0782], ["O", "4c", 0.0525, 0.8598, 0.3434], ["O", "4c", 0.1382, 0.1707, 0.0786], ["O", "4c", 0.252, 0.1712, 0.8106], ["O", "4c", 0.3308, 0.8283, 0.5604], ["O", "4c", 0.0343, 0.4975, 0.3374]], "relaxed_in": "r²SCAN", "starting_structure": "a calculated one from the Materials Project"}, "values": {"filled_shells": {"La 5d": {"electrons_per_atom": 1.2, "centre_eV": -3.02, "lower_mark_eV": -5.2, "upper_mark_eV": -1.4}, "La 4f": {"electrons_per_atom": 0.2, "centre_eV": -2.02, "lower_mark_eV": -4.2, "upper_mark_eV": -0.8}, "Cu 3d": {"electrons_per_atom": 9.1, "centre_eV": -3.34, "lower_mark_eV": -5.4, "upper_mark_eV": -1.5}, "O 2p": {"electrons_per_atom": 4.8, "centre_eV": -2.83, "lower_mark_eV": -5.5, "upper_mark_eV": -1.0}}, "states_at_the_fermi_level_per_eV_per_atom": 0.12, "mean_states_per_eV_per_atom_in_ranges_from_the_fermi_level": {"−1.5 to 0 eV": 0.57, "−0.3 to 0 eV": 0.17, "0 to 0.3 eV": 0.14, "0 to 1.5 eV": 0.2}, "shares_at_the_fermi_level_percent": {"O 2p": 53, "Cu 3d": 36, "La 5d": 2, "La 4f": 1, "the rest": 7}, "states_at_the_fermi_level_per_eV_per_atom_of_its_element": {"La 5d": 0.011, "La 4f": 0.007, "Cu 3d": 0.22, "O 2p": 0.11}}, "ground_state": {"method": "r²SCAN", "program": "our DFT code", "energy_above_hull_meV_per_atom": 88, "magnetic_order": "ferrimagnetic", "kind_of_order_is_decided_in_this_method": false}, "notes_on_the_results": {"notes": ["Within 1.5 eV of the Fermi level the density of states, per eV and atom and averaged over about 0.1 eV, is highest (1.15) at the lower end of that range. Within 1.5 eV of the Fermi level it is lowest (0.000) at the upper end of that range.", "The remaining notes are on the crystal's structure and ground state.", "The crystal's relaxation moved far from the starting structure."]}, "run_times": {"this_property": ["Our DFT code, r²SCAN single point with density of states (53 atoms, 108 k-points, 576-point k-mesh for the density of states, spin-polarised): 44 min on 16 vCPUs (AMD EPYC)."]}}